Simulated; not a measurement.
{"formula": "Pd4AgSn", "space_group": "C2/m", "property": "relaxed structure and formation energy", "method": {"name": "r²SCAN", "program": "dft", "known_error": "On alloys and other crystals with few anions or none in our tests, it missed measured formation enthalpies by 0.05 eV per atom and volumes by 1.5% on average. Its competing phases and elements may have used any of our builds. Put on one zero, their energies agreed within 0.13 meV per atom in nine of ten, but about one magnetic run in fifty ended in another state."}, "notes": ["A learned potential took the relaxation's first steps, and DFT finished it. No distortion of lower symmetry was looked for, except any that an order of spins or orbitals brings, so the crystal may be unstable against one.", "In our tests the cohesive energies of 22 transition metals missed by 0.4 eV per atom on average, and a compound carries its elements' errors in proportion.", "The states at the Fermi level are averaged over about 0.1 eV.", "A label such as Pd1 counts that element's sites, in the structure's order.", "The formation energy is relative to fcc Pd (ferromagnetic in r²SCAN, unlike the real metal; the moments lower that metal by about 10 meV per Pd atom), fcc Ag and grey Sn.", "Our list of phases has no other structure of this formula, so none was compared.", "r²SCAN puts grey tin, the reference for Sn, about 0.1 eV per atom too far below white tin, the metal (against the real difference in Mehl et al., arXiv:2010.07168). So a metal's formation energy can be about 0.1 eV too high for each Sn atom, as our fit to measured intermetallics also finds, with a wide scatter. That changes its energy above the hull only where elemental Sn is a competing phase."], "values": {"formation_energy_eV_per_atom": -0.31, "energy_above_hull_meV_per_atom": 54, "cohesive_energy_eV_per_atom": 4.07, "band_gap_eV": 0.0, "states_at_fermi_level_per_eV_per_atom": 0.38, "unenhanced_sommerfeld_coefficient_mJ_per_K2_per_mol_of_atoms": 0.89, "density_g_per_cm3": 11.26, "volume_Å3_per_atom": 16.03, "magnetic_order": "none", "formation_energy_with_spin_orbit_eV_per_atom": -0.306, "band_gap_with_spin_orbit_eV": 0.0, "states_at_fermi_level_with_spin_orbit_per_eV_per_atom": 0.39, "dimensions_of_bonding": 3, "is_polar": false, "nearest_neighbours_Å": {"Pd–Sn": 2.78, "Pd–Ag": 2.81, "Pd–Pd": 2.81}, "neighbours": {"Pd1": "7 Pd at 2.81 to 2.94 Å, 2 Sn at 2.81 Å and 3 Ag (2 at 2.81 and 1 at 2.84 Å) [cuboctahedron]", "Pd2": "3 Sn (2 at 2.78 and 1 at 2.87 Å), 7 Pd at 2.81 to 2.94 Å and 2 Ag at 2.81 Å [cuboctahedron]", "Ag": "10 Pd (8 at 2.81 and 2 at 2.84 Å) and 2 Sn at 2.91 Å [cuboctahedron]", "Sn": "10 Pd (4 at 2.78, 4 at 2.81 and 2 at 2.87 Å) and 2 Ag at 2.91 Å [cuboctahedron]"}, "shortest_distances_of_other_pairs_Å": {"Ag–Ag": 3.89, "Sn–Sn": 3.89}, "lowest_mixture_of_other_formulas": [{"formula": "Pd5Ag2Sn", "space_group": "I4/mmm", "share_of_atoms": 0.667, "formation_energy_eV_per_atom": -0.297, "structure_is_from": "Alexandria"}, {"formula": "Pd3Sn", "space_group": "Pm-3m", "share_of_atoms": 0.333, "formation_energy_eV_per_atom": -0.5, "structure_is_from": "the Materials Project"}], "energy_above_that_mixture_meV_per_atom": 54}, "structure": {"cell": {"a": 8.971, "b": 3.889, "c": 5.812, "beta": 108.41}, "sites": [["Pd", "4i", 0.3333, 0, 0.1693], ["Pd", "4i", 0.3366, 0, 0.6656], ["Ag", "2a", 0, 0, 0], ["Sn", "2c", 0, 0, 0.5]], "relaxed_in": "r²SCAN", "before_relaxation": {"source": "a calculated one from the Alexandria database", "space_group": "C2/m", "cell": {"a": 9.05, "b": 3.947, "c": 5.843, "beta": 108.28}, "sites": [["Pd", "4i", 0.3335, 0, 0.1692], ["Pd", "4i", 0.3359, 0, 0.6654], ["Ag", "2a", 0, 0, 0], ["Sn", "2c", 0, 0, 0.5]]}}, "notes_on_the_results": {"notes": ["The values with spin–orbit coupling rest on a further run, with no atom moved. All the others leave it out. The coupling's change in the states at the Fermi level is only rough, above all near a band's edge, since its tetrahedra aren't corrected for the bands' curvature.", "The hull is built from a list of measured and predicted phases of these elements, in the same method. Most of those were relaxed by a learned potential and then loosely by DFT, which in a few left the potential's cell as it was. Where a further search of such a phase's structure and magnetic order ended lower and lowers the hull, that result counts.", "No lower state came from starting with parallel spins."]}, "run_times": {"relaxation_and_ground_state": ["The learned potential PET-MAD, first guess at the structure, which DFT may not use (6 atoms): 15 s on 4 vCPUs (AMD EPYC).", "r²SCAN single point, 5 runs (6 atoms): from 12 s (100 k-points, spin-polarised) to 27 s (972 k-points) on 4 vCPUs (AMD EPYC), summing to 84 s.", "r²SCAN relaxation, 2 runs (6 atoms): 10 s (450 k-points, 6 steps) and 16 s (972 k-points, 5 steps) on 16 vCPUs (AMD EPYC).", "r²SCAN single point with band energies (6 atoms, 480 k-points, bands at 596 k-points): 18 s on 16 vCPUs (AMD EPYC).", "r²SCAN single point with density of states (6 atoms, 240 k-points, 1,920-point k-mesh for the density of states): 8 s on 16 vCPUs (AMD EPYC).", "r²SCAN+SOC single point with density of states (6 atoms, 240 k-points, 1,920-point k-mesh for the density of states): 34 s on 16 vCPUs (AMD EPYC).", "Together these used 30 vCPU-minutes."]}}